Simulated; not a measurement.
{"film": "amorphous In–Ga oxide (In:Ga = 2:1)", "defect": "one added H", "method": "Plane-wave PAW DFT in VASP 6.6.1, with the potentials In_d, Ga_d_GW, Zn, O and H, at 450 eV, in a periodic amorphous cell of about 72 metal atoms, made self-consistent at the one k-point (¼, ¼, ¼). Each run begins with a rough one in PBEsol, which in a charged cell gives a BRMIX warning, as it starts from neutral atoms. Every run is a single point at a structure that r²SCAN relaxed in our DFT code, in a cell that a learned potential had quenched. A defect's structure is a minimum from a search about one site. It needn't be the lowest there, nor its charge the stable one. The cell has one defect for about 100 O, and a uniform background cancels any charge. Its O are matched to the perfect film's by the least movement, which also names any vacant site, and a distance from the defect is from the nearest of that site and its H. r²SCAN and LAK are meta-GGAs, and HSE06 is a screened hybrid. A shift is a core electron's binding energy, as XPS sees it, less its element's mean in the perfect cell. An initial-state shift has no hole, and is that of the depth of r²SCAN's 1s level, for the metals too. A shift with the hole comes from the cost in total energy of taking an electron from one atom's O 1s, In 3d, Ga 2p or Zn 2p shell and out of the cell, while the valence electrons relax, without spin, and the atoms and the other core electrons are held. That cost less the 1s level's depth is set against its mean over eight O, or two atoms of that metal, drawn at random from the perfect cell, and the difference is added to the initial-state shift. A defect's cell is aligned with the perfect one on the levels of the half of the atoms that lie furthest from the defect. The atoms described are any hydroxyl's O, the nearest metal to any H on metal and, where electrons are trapped, the nearby metal or pair of metals whose spheres gain most s electrons in r²SCAN. Beside an H, those must also match the metals that hold the electrons in our DFT code. If that leaves no O or no metal, the most changed one is added, which is that within 4 Å whose 1s level the defect moves most, up or down. In, Ga and Zn count as bonded to O within 2.65, 2.35 and 2.5 Å, and to H within 2.45, 2.2 and 2.25, and H to O within 1.3.", "film's_making": "The film is modelled by 8 cubic, periodic and stoichiometric cells of 180 atoms, with no surface and no hydrogen of their own. A learned potential cooled each from a melt, at 10 K/ps from 1,900 to 700 K, at no pressure. r²SCAN relaxed the cells to zero pressure, though a cube keeps a shear stress of about 1 GPa, and aged them: it put a vacancy (neutral, and +2) or a proton at each O, or a hydride beside each metal atom, relaxed, undid that and relaxed again, and kept any form that was over 0.04 eV lower with no O–O or metal–metal bond. A wider search can still find lower ones. A sputtered or ALD film isn't made so, and its structure may differ.", "known_errors": "An initial-state shift can have the wrong sign beside a defect: in our first 450 or so defects, r²SCAN's hole added 0.4 to 1.0 eV at a hydroxyl, and took 0.3 to 1.0 eV from a metal with trapped electrons, 0.2 ± 0.1 from a hydride's metal and 0.1 ± 0.2 from an O beside a vacancy. Beside a charged defect that was alone, with no free carriers, the shifts would be roughly 0.2 eV higher for each positive charge and lower for each negative one, which can be 100% of them, and that isn't added. The few drawn atoms leave the zero of the shifts with a hole unsure by about 0.04 eV, or 8% of a shift of 0.5 eV. In five defects' cells, a cutoff of 600 eV or four k-points moved r²SCAN's shifts by at most 0.01 eV, or 2% of their mean size. Between gases, such shifts were within about 5% of those of PySCF with all electrons, though each metal had only two or three gases. No larger cell was tried, and no second code has repeated a film.", "lab_check": "Against hydroxyls' measured O 1s shifts in eight crystalline hydroxides and oxyhydroxides, r²SCAN's were 14% (0.16 eV) off on average, mostly too small, which passes our bar of 25%. LAK's and HSE06's were 12% off. In amorphous InGaZnO₄, ZnGa₂O₄ and ZnAl₂O₄, seven separations of O 1s from a metal's line, less the same in that metal's own oxide, were 92% (0.23 eV) off in r²SCAN, which misses that bar, though the sources themselves scatter by 0.1 to 0.3 eV. The shifts of metal–metal bonds in GaSe and InSe had the right sign and were 33% too small, but are too few for a test. No shift at a vacancy or a hydride was checked.", "series": "XPS shifts: added H atoms in amorphous In–Ga oxide (In:Ga = 2:1)", "cell": {"name": "cell 3, site 124", "atoms_with_no_defect": "In48 Ga24 O108", "side_Å": 13.19, "film's_density_g/cm³": 6.44}, "charge": "−1", "hydrogen_is": "a hydroxyl", "atoms_within_4_Å_of_the_defect_or_described_below,_by_their_numbers_in_this_cell,_xyz_in_Å": "H 180: 0.00 0.00 0.00; O 111: -0.13 -0.81 -0.52; O 145: 1.02 1.79 0.77; In 24: -0.36 -0.14 -2.51; Ga 49: -2.18 -1.50 -0.37; O 165: -2.67 0.01 0.69; O 159: 1.14 1.45 -2.07; In 26: 1.90 0.36 2.06; In 40: 2.08 -1.93 0.00; Ga 50: -0.60 2.55 1.23; O 91: 0.45 -1.04 2.79; O 105: -1.06 1.41 2.51; In 15: -1.72 -0.61 2.54; O 168: -1.65 -2.36 1.27; O 116: -1.59 2.84 -0.30; O 124: -2.37 -0.79 -2.11; In 33: 2.60 2.26 -0.62; O 163: -1.56 1.62 -3.04; In 39: -0.39 3.15 -2.07; O 174: 2.89 -1.53 -1.96; O 78: 0.86 -3.66 -0.61; O 77: 0.42 -1.99 -3.27; O 100: -1.71 -3.29 -1.30; O 166: 3.61 1.22 0.99", "about_this_form": ["In r²SCAN this form's highest filled level lies over the conduction edge or within 0.3 eV of it, so in a larger cell the band may take its electrons.", "Its H is bonded as at charge +1, and metals nearby trap the two further electrons. Except in Ga-rich films with no In, such forms nearly always lie over their site's form at +1 in HSE06, even with the Fermi level at the conduction edge.", "The film doesn't go back once this defect is undone, so its changes include a lasting rearrangement."], "atoms": [{"line": "O 1s of atom 111", "is": "a hydroxyl's O", "neighbours_(and_how_many_O_each_metal_has)": "In at 2.12 Å (6 O), Ga at 2.17 Å (6 O), In at 2.52 Å (4 O); H at 0.972 Å", "from_the_defect_Å": 0.97, "in_the_perfect_film": "Ga at 2.03 Å (6 O), In at 2.06 Å (6 O), In at 2.14 Å (6 O), In at 2.65 Å (6 O)", "moved_from_there_Å": 0.21, "initial-state_shift_in_r²SCAN_eV": 0.53, "of_which_the_change_from_the_perfect_film_eV": 1.27, "shift_with_the_hole_eV": {"r²SCAN": 1.23, "LAK": 1.36, "HSE06": 1.19}}, {"line": "In 3d of atom 40", "is": "a metal with a share of the trapped electrons", "neighbours": "O at 2.16, 2.21, 2.39 and 2.52 Å; nearest metal In at 3.09 Å", "from_the_defect_Å": 2.83, "in_the_perfect_film": "O at 2.14, 2.15, 2.19, 2.20, 2.27 and 2.43 Å; nearest metal Ga at 3.12 Å", "moved_from_there_Å": 0.43, "s_electrons_gained_in_r²SCAN": 0.27, "initial-state_shift_in_r²SCAN_eV": 0.17, "of_which_the_change_from_the_perfect_film_eV": 0.19, "shift_with_the_hole_eV": {"r²SCAN": -0.55, "LAK": -0.51, "HSE06": -0.6}}, {"line": "In 3d of atom 26", "is": "a metal with a share of the trapped electrons", "neighbours": "O at 2.12, 2.14, 2.20, 2.24 and 2.36 Å; nearest metal Ga at 3.08 Å", "from_the_defect_Å": 2.83, "in_the_perfect_film": "O at 2.13, 2.14, 2.16, 2.19, 2.21 and 2.33 Å; nearest metal Ga at 3.14 Å", "moved_from_there_Å": 0.37, "s_electrons_gained_in_r²SCAN": 0.05, "initial-state_shift_in_r²SCAN_eV": 0.26, "of_which_the_change_from_the_perfect_film_eV": 0.27, "shift_with_the_hole_eV": {"r²SCAN": -0.17, "LAK": -0.19, "HSE06": -0.2}}], "other_atoms_within_4_Å": {"columns": "the atom (and its neighbours), its distance from the defect in Å, its initial-state shift in r²SCAN, and the change in that from the perfect film, in eV", "rows": ["O 145 (In2Ga, was In4) 2.20 -0.23 -0.42", "In 24 (6 O) 2.54 -0.01 0.17", "Ga 49 (6 O) 2.67 -0.66 0.05", "O 165 (In2Ga) 2.76 -0.85 -0.17", "O 159 (In3Ga) 2.77 0.08 -0.28", "Ga 50 (4 O) 2.89 -0.34 -0.69", "O 91 (In3, was In4) 3.01 -0.41 -0.51", "O 105 (In2Ga) 3.07 -0.87 -0.76", "In 15 (6 O) 3.13 -0.71 -0.32", "O 168 (In3Ga) 3.15 -0.74 -0.25", "O 116 (InGa2) 3.27 0.37 -0.10", "O 124 (In2Ga) 3.27 -0.42 0.05", "In 33 (7 O, was 6 O) 3.50 -0.16 -0.19", "O 163 (In4) 3.78 -0.06 0.00", "In 39 (6 O) 3.79 0.16 -0.22", "O 174 (In2Ga) 3.81 -0.15 0.20", "O 78 (In3Ga) 3.81 0.29 0.10", "O 77 (In3Ga) 3.85 0.22 0.08", "O 100 (In2Ga2) 3.93 -0.22 0.03", "O 166 (In4, was In3Ga) 3.94 -0.51 -0.11"]}, "initial-state_shifts_in_r²SCAN_of_the_cell's_107_O_other_than_a_hydroxyl's": {"mean_change_from_the_perfect_film_of_the_14_within_4_Å_eV": -0.15, "greatest_eV": {"here": 0.91, "at_the_same_sites_in_the_perfect_film": 1.18}, "number_over_+0.8_eV": {"here": 1, "at_the_same_sites_in_the_perfect_film": 4}}, "rough_addition_to_the_shifts_beside_the_defect_if_it_were_alone,_with_no_background_or_free_carriers,_as_a_point_charge_in_the_film's_calculated_static_permittivity_eV": -0.17, "mean_seconds_for_one_hole_on_16_vCPUs,_with_the_last_two_starting_from_r²SCAN's_orbitals": {"the start in PBEsol": 291, "r²SCAN": 444, "LAK": 630, "HSE06": 2786}, "run_times": ["r²SCAN ground state, with core levels and field gradients, in VASP, 2 runs (180 to 181 atoms): 607 to 1,109 s each on 16 vCPUs (AMD EPYC, Intel Xeon).", "single points with a core hole in r²SCAN, then LAK, then HSE06, in VASP, 3 runs (181 atoms): 3,543 to 4,996 s each on 16 vCPUs (AMD EPYC).", "LAK ground state, with core levels and field gradients, in VASP (181 atoms): 1,223 s on 16 vCPUs (AMD EPYC).", "HSE06 ground state, with core levels and field gradients, in VASP (181 atoms): 2,791 s on 16 vCPUs (AMD EPYC)."]}